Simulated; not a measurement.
{"series": "Exchange of hydroxide, oxide or water for H₂O₂, to give Cr(VI) with n × peroxide, at a net charge of −1", "what_changes": "the number of ligands, n", "about": "These values are gathered from the members' own records, and the series may have further members that aren't given here. A pair of members is compared in the methods that have both. The methods disagree on it if two put it in opposite orders, each by more than any stated margin, and it's otherwise too close to tell if one is within that margin. Signs are counted likewise. A percentage is null where the mean size is within the margin. Agreement between methods doesn't show that they're right.", "quantities": [{"quantity": "log₁₀ K of exchange, with 12 outer waters", "methods_and_checks": ["Single points in def2-TZVPD and SMD water, with any CCSD(T) in a local approximation (DLPNO) and near its basis limit, on B3LYP-D4's structures and vibrations of the lowest forms that a learned potential proposed, at 25 °C. Any CCSD(T) has ωB97M-V's outer waters. All methods share their arrangements, which scatter by about 6 kJ/mol a solute, so small differences between members may be chance. We found too few measured constants of this sort to check it. As a rough guide, this is the check of our binding constants. Against 553 binding constants that were measured, or follow from measured constants, ωB97M-V's values with 12 outer waters were 2.5 powers of ten off on average (50% of their mean size), with a mean error of +1.8.", "The local approximation can err more for a metal's oxo ions than for other species. On seven such reactions it was within 0.04 eV of canonical CCSD(T) for four, and off by 1.0, 2.2 and 2.3 powers of ten for the rest, the last being for HMnO₄'s pKa with no outer waters, which it puts at −2.0 against the canonical −4.3 (about 50% off)."], "members": [{"member": "n = 1", "note": "[CrO₃(OH)]⁻ + H₂O₂ ⇌ [CrO₂(O₂)(OH)]⁻ + H₂O. Its record lists a doubt.", "ωB97M-V": 2.3, "PBE0-D3(BJ)": 1.4, "r²SCAN-D4": 2.4, "CCSD(T)": 3.3}, {"member": "n = 2", "note": "[CrO₂(O₂)(OH)]⁻ + H₂O₂ ⇌ [CrO(O₂)₂(OH)]⁻ + H₂O. Its record lists a doubt.", "ωB97M-V": 5.2, "PBE0-D3(BJ)": 5.6, "r²SCAN-D4": 5.6, "CCSD(T)": 5.9}], "agreement": {"margin": 0.5, "all methods": {"on_each_member's_sign": {"agree": 2, "disagree": 0}, "on_each_pair's_order": {"agree": 1, "disagree": 0}}, "PBE0-D3(BJ) against ωB97M-V": {"on_each_member's_sign": {"agree": 2, "disagree": 0}, "on_each_pair's_order": {"agree": 1, "disagree": 0}, "mean_difference": -0.25, "mean_absolute_difference_as_percent_of_the_mean_size": 17.3, "mean_absolute_difference_in_changes_between_members_as_percent_of_their_mean_size": 44.8}, "r²SCAN-D4 against ωB97M-V": {"on_each_member's_sign": {"agree": 2, "disagree": 0}, "on_each_pair's_order": {"agree": 1, "disagree": 0}, "mean_difference": 0.25, "mean_absolute_difference_as_percent_of_the_mean_size": 6.7, "mean_absolute_difference_in_changes_between_members_as_percent_of_their_mean_size": 10.3}, "CCSD(T) against ωB97M-V": {"on_each_member's_sign": {"agree": 2, "disagree": 0}, "on_each_pair's_order": {"agree": 1, "disagree": 0}, "mean_difference": 0.85, "mean_absolute_difference_as_percent_of_the_mean_size": 22.7, "mean_absolute_difference_in_changes_between_members_as_percent_of_their_mean_size": 10.3}}}, {"quantity": "log₁₀ K of exchange, with no outer waters", "methods_and_checks": ["Single points in def2-TZVPD and SMD water, with any CCSD(T) in a local approximation (DLPNO) and near its basis limit, on B3LYP-D4's structures and vibrations of the lowest forms that a learned potential proposed, at 25 °C. Each species' form was chosen by ωB97M-V, allowing for outer waters, and so needn't be its lowest without them, or in another method. We found too few measured constants of this sort to check it. As a rough guide, this is the check of our binding constants. Against 553 binding constants that were measured, or follow from measured constants, ωB97M-V's values with no outer waters were 9.3 powers of ten off on average (185% of their mean size), with a mean error of +9.3.", "The local approximation can err more for a metal's oxo ions than for other species. On seven such reactions it was within 0.04 eV of canonical CCSD(T) for four, and off by 1.0, 2.2 and 2.3 powers of ten for the rest, the last being for HMnO₄'s pKa with no outer waters, which it puts at −2.0 against the canonical −4.3 (about 50% off)."], "members": [{"member": "n = 1", "note": "[CrO₃(OH)]⁻ + H₂O₂ ⇌ [CrO₂(O₂)(OH)]⁻ + H₂O. Its record lists a doubt.", "ωB97M-V": 1.8, "PBE0-D3(BJ)": 1.7, "r²SCAN-D4": 3.5, "LC-ωPBE-D3(BJ)": 2.0, "CCSD(T)": 2.9}, {"member": "n = 2", "note": "[CrO₂(O₂)(OH)]⁻ + H₂O₂ ⇌ [CrO(O₂)₂(OH)]⁻ + H₂O. Its record lists a doubt.", "ωB97M-V": 2.7, "PBE0-D3(BJ)": 2.5, "r²SCAN-D4": 4.0, "LC-ωPBE-D3(BJ)": 3.0, "CCSD(T)": 3.4}], "agreement": {"margin": 0.5, "all methods": {"on_each_member's_sign": {"agree": 2, "disagree": 0}, "on_each_pair's_order": {"agree": 0, "disagree": 0, "too_close_to_tell": 1}}, "PBE0-D3(BJ) against ωB97M-V": {"on_each_member's_sign": {"agree": 2, "disagree": 0}, "on_each_pair's_order": {"agree": 1, "disagree": 0}, "mean_difference": -0.15, "mean_absolute_difference_as_percent_of_the_mean_size": 6.7, "mean_absolute_difference_in_changes_between_members_as_percent_of_their_mean_size": 11.1}, "r²SCAN-D4 against ωB97M-V": {"on_each_member's_sign": {"agree": 2, "disagree": 0}, "on_each_pair's_order": {"agree": 0, "disagree": 0, "too_close_to_tell": 1}, "mean_difference": 1.5, "mean_absolute_difference_as_percent_of_the_mean_size": 66.7, "mean_absolute_difference_in_changes_between_members_as_percent_of_their_mean_size": 44.4}, "LC-ωPBE-D3(BJ) against ωB97M-V": {"on_each_member's_sign": {"agree": 2, "disagree": 0}, "on_each_pair's_order": {"agree": 1, "disagree": 0}, "mean_difference": 0.25, "mean_absolute_difference_as_percent_of_the_mean_size": 11.1, "mean_absolute_difference_in_changes_between_members_as_percent_of_their_mean_size": 11.1}, "CCSD(T) against ωB97M-V": {"on_each_member's_sign": {"agree": 2, "disagree": 0}, "on_each_pair's_order": {"agree": 0, "disagree": 0, "too_close_to_tell": 1}, "mean_difference": 0.9, "mean_absolute_difference_as_percent_of_the_mean_size": 40.0, "mean_absolute_difference_in_changes_between_members_as_percent_of_their_mean_size": 44.4}}}, {"quantity": "the product's shortest bond from the centre to that ligand, in Å", "methods_and_checks": ["B3LYP-D4 in C-PCM water, with no outer waters. Each species' form was chosen by ωB97M-V, allowing for outer waters, and so needn't be its lowest without them, or in another method."], "members": [{"member": "n = 1", "note": "In [CrO₂(O₂)(OH)]⁻.", "B3LYP-D4": 1.824}, {"member": "n = 2", "note": "In [CrO(O₂)₂(OH)]⁻.", "B3LYP-D4": 1.826}]}]}